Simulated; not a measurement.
{"formula": "K3Tb3ThSe8", "space_group": "R-3m", "property": "refractive index and optical absorption", "method": {"name": "r²SCAN+rVV10 by independent particles, moved to HSE06's gap, without excitons, local fields, phonons or spin–orbit coupling", "program": "our DFT code", "known_error": "We have no test with 4f electrons held in the core, and in our tests on 54 other crystals with direct gaps over 1.2 eV, it missed the refractive index measured below the gap by 3% on average."}, "notes": ["The 4f electrons of Tb are held in the core, so every transition from or to them is missing, and the real crystal can absorb light below these onsets.", "The onsets share the error of HSE06's gap. In our tests on six semiconductors with 4f electrons in the core, HSE06's gap was narrower than the measured one, mostly an edge of absorption, by 0.35 eV on average and by up to 0.6.", "The remaining notes are on the crystal's structure and ground state.", "Tb is calculated as trivalent, with its 4f electrons held in the core, so their moment and levels are left out. Its PAW file is pslibrary's, regenerated with an added f projector that was set by agreement with VASP.", "The gap in r²SCAN+rVV10 is usually too narrow, but the 4f levels that are left out, above all Pr's and Tb's, can really lie inside a wide gap, and make the real one narrower still.", "With spin–orbit coupling a gap in r²SCAN+rVV10 is usually too narrow, so it needn't be nearer the real one than the gap without.", "The ground state's values with spin–orbit coupling are our DFT code's without it, plus the changes that VASP finds in r²SCAN, since our DFT code can't add it with our PAW files that hold 4f electrons in the core."], "caution": "The crystal's structure or ground state is in some doubt; see the notes after the results.", "values": {"refractive_index_at_long_wavelengths": 2.29, "electronic_permittivity": 5.24, "refractive_index_at_589_nm": 2.45, "refractive_index_at_589_nm_by_polarisation": {"across c": 2.52, "along c": 2.29}, "birefringence_at_long_wavelengths": 0.168, "birefringence_at_589_nm": 0.231, "abbe_number": 10, "onset_of_direct_absorption_at_1_per_μm_eV": 3.21, "onset_above_band_gap_eV": 0.46, "onset_of_direct_absorption_at_10_per_μm_eV": 3.44, "direct_absorption_at_589_nm_per_μm": 0, "efficiency_of_an_ideal_solar_cell_0.5_μm_thick_by_direct_absorption_percent": 2.5}, "structure": {"cell": {"a": 8.376, "c": 22.876}, "sites": [["K", "9d", 0.5, 0, 0.5], ["Tb", "9e", 0.5, 0, 0], ["Th", "3a", 0, 0, 0], ["Se", "6c", 0, 0, 0.2644], ["Se", "18h", 0.1648, 0.8352, 0.5974]], "relaxed_in": "r²SCAN+rVV10", "starting_structure": "a calculated one from the Alexandria database"}, "ground_state": {"method": "r²SCAN+rVV10", "program": "our DFT code", "energy_above_hull_meV_per_atom": 24, "magnetic_order_without_4f_moments": "none"}, "notes_on_the_results": {"notes": ["Every transition is moved up by 0.43 eV, which makes the least direct gap 2.75 eV, as in HSE06. That is also its band gap.", "The transition across r²SCAN+rVV10's least direct gap, at Γ, is forbidden or nearly so: its Kane energy 2|p|²/m is under 0.01 eV. The first transition at that point whose mean Kane energy is 1 eV or more lies 0.52 eV higher.", "Direct absorption that is under 1 per μm, but can still matter in a thick piece, begins at the least direct gap of 2.75 eV.", "Some polarisation reaches 1 per μm at 3.20 eV, and at 3.35 eV all of them do, a spread of 0.15 eV. By axis, it is first reached at 3.20 eV across c and 3.35 eV along c.", "Up to 10 eV, the mean ε₂, smoothed by 0.1 eV, has peaks of 7.6 at 3.9 eV and 7.8 at 6.9 eV.", "Sunlight (AM1.5G) offers 3.5 mA/cm² above the band gap of 2.75 eV, of which a film 500 nm thick on a mirror, with no reflection at its front, absorbs 1.1. With only the radiative loss of a perfect absorber with that gap, a film's efficiency would be 2.5%.", "Spin–orbit coupling, which is left out, narrows the least direct gap by an estimated 0.16 eV, and may move the onsets by as much. The Abbe number would be lower, with the edge so near to blue light.", "The remaining notes are on the crystal's structure and ground state.", "The ground state's band edges weren't searched for again with spin–orbit coupling, so its gap with that may be too wide."]}, "run_times": {"this_property": ["Our DFT code, HSE06 single point with band energies (15 atoms, 25 k-points, bands at 3 k-points): 2.8 min on 16 vCPUs (Intel Xeon).", "Our DFT code, r²SCAN+rVV10 single point with independent-particle optics (15 atoms, 50 k-points, 208 bands, k·p interpolation between the k-points): 55 s on 4 vCPUs (AMD EPYC).", "Our DFT code, r²SCAN+rVV10 single point with independent-particle optics (15 atoms, 50 k-points, 1 k-point for the optics, 56 empty bands): 29 s on 4 vCPUs (AMD EPYC).", "Together these used 50 vCPU-minutes."]}}